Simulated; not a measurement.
{"formula": "HfPdSb", "space_group": "Pnma", "property": "Bader charges", "method": {"name": "r²SCAN, with Bader's analysis of the density", "program": "our DFT code", "known_error": "In our tests on over 100 crystals, our DFT code's and VASP's mean charges of an element differed by 0.01 e in the median, and by about 0.3 e at most, in perchlorates, where our DFT code's match a calculation with all the electrons."}, "notes": ["A Bader charge is not an oxidation state: in a salt it's usually smaller, and in an alloy it also counts how the atoms share the space.", "Our own script averages the atoms' charges, and gives any maximum of the density on a bond between two like atoms of a non-metal or metalloid to those atoms.", "Electrons between the atoms, as in an electride, count as an atom's unless the density has a maximum there.", "The values leave out spin–orbit coupling."], "structure": {"cell": {"a": 6.642, "b": 4.393, "c": 7.951}, "sites": [["Hf", "4c", 0.0166, 0.25, 0.2078], ["Pd", "4c", 0.1662, 0.25, 0.5754], ["Sb", "4c", 0.2578, 0.25, 0.9]], "relaxed_in": "r²SCAN", "starting_structure": "a calculated one from the Materials Cloud three-dimensional crystals database, as copied in the data set Massive Atomic Diversity"}, "values": {"mean_charges_e": {"Hf": 1.45, "Pd": -0.82, "Sb": -0.63}, "mean_basin_volumes_Å3": {"Hf": 15.7, "Pd": 19.1, "Sb": 23.2}}, "ground_state": {"method": "r²SCAN", "program": "our DFT code", "energy_above_hull_meV_per_atom": 117, "magnetic_order": "none"}, "run_times": {"this_property": ["Our DFT code, r²SCAN single point with Bader charges (12 atoms, 400 k-points): 19 s on 16 vCPUs (AMD EPYC)."]}}